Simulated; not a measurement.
{"subject": "A step of wet etching: the Si–C bond of Si(OH)₃–CH₃, attacked in water by HF₂⁻, with 3 further water molecules", "context": "The cluster is a free molecule that stands for one site of a low-k organosilicate, with no lattice to hold it. The etchant is met in buffered and dilute HF. Clusters and etchants are crossed systematically, so this needn't be a workable etch, and one step's rate isn't a film's etch rate.", "cluster_smiles": "O[Si:1](O)(O)[CH3:2]", "etchant_smiles": "[F-:3].F", "numbered_atoms": "1 is the centre, 2 leaves it, and 3 or an atom like it attacks. Protons on N, O, S and halogens are free to move, so the names are of the starting forms.", "total_charge": -1, "method": {"search": "A learned potential (OrbMol-v2), with a correction for the solvent that we fitted to DFT, searched at random for the complexes, intermediates and saddles, with protons passing directly or by way of the other molecules. It kept only paths on which the named etchant breaks the named bond, though a water may bind the centre too, and which leave the cluster's other bonds whole. So an attack by another of the molecules, on another bond or on a capping group may be faster. Most of that search ran on a quicker network that we taught to copy the potential, which then refined the lowest. All structures are closed shells, so no path by way of radicals, or of the solid's own electrons and holes, was searched.", "structures_and_vibrations": "B3LYP-D4 in PySCF, in a C-PCM continuum of water with SMD's radii (but at least 2 Å for metals), then converged the lowest candidates, followed each saddle downhill to both its ends by relaxations in short steps, and gave the vibrations, by differences of its forces. Its basis is def2-SVP on H to F, and def2-TZVP on heavier atoms without the main groups' f functions, with diffuse functions on N, chalcogens and halogens. Every structure, vibration and energy here is from DFT or beyond. ", "energies": "Final energies are single points by PySCF, in the def2-TZVPD basis with density fitting, in SMD's continuum of water at 25 °C, with SMD18's radii for Br and I and at least 2 Å for each metal. Elements past Kr have def2's scalar-relativistic core potentials, and there is no other relativity, no spin–orbit coupling and no counterpoise correction. The second continuum is C-PCM, with 1.2 times the van der Waals radii (1.32 Å for H, and at least 2.4 Å for metals) and no surface tensions. The values in a vacuum are on the same structures. There most ions with two or more negative charges don't bind their last electrons, which only the basis holds in. CCSD(T) is a composite estimate of its basis limit in a vacuum, with ωB97M-V's solvation energy added: Hartree–Fock in quadruple zeta, MP2's correlation extrapolated from triple and quadruple zeta (both by PySCF), and Psi4's DLPNO-CCSD(T) less its local MP2 in triple zeta, with its normal cut-offs, but for a tight one on pairs and looser ones on triples. The bases are jun-cc-pV(n+d)Z for H, B to F and Al to Cl, cc-pwCVnZ for the d block, and aug-cc-pwCVnZ less its highest diffuse shell for the heavier p block, with core potentials from Cu on. The d block's outer cores and the heavier p block's d shells are correlated, and other cores are frozen. On 14 small reactions of ours, the local approximation was 0.014 eV (0.6% of their mean size) from canonical CCSD(T) on average, and at most 0.04 eV (3%), and bound every complex a little too weakly.", "charges_and_bond_orders": "Charges, Wiberg's bond orders (both in intrinsic atomic orbitals) and frontier levels are ωB97M-V's in SMD. Atoms are numbered by their lines in that point's own structure, and angles are in degrees.", "free_energies": "A free energy adds to each method's energy the zero-point and thermal terms of a rigid rotor and harmonic oscillator, with Grimme's free-rotor entropy for soft modes, at 1 mol/L. Each state is the lowest arrangement that was found for it, with no symmetry number or entropy of conformers, so values are for one bond. Changes of conformer and of hydrogen bonds, the moves of protons away from an intermediate's centre or within the reactants' and products' complexes, and a metal's uptake of water are all taken to be fast.", "barriers_and_rates": "The barrier is the largest rise in free energy along the path, from the separate reactants, their complex, or any intermediate that is reached before that rise's top. B3LYP-D4, with estimated thermal terms, judges which minima off the path are so reached. But where such a minimum seemed deep enough to raise the barrier, and its way in lay within about 30 kJ/mol of that top, ωB97M-V at 25 °C settles it for all methods. Every method's barrier is along the path that is lowest by ωB97M-V, which needn't be its own lowest. Rates are Eyring's, with no tunnelling or recrossing. The continuum is that of pure water at 25 °C at every temperature, which is a rough stand-in for a hot or concentrated bath, and its own entropy is counted in the energy. Bringing molecules together costs a gas's entropy here, so a barrier from the separate reactants probably grows too fast with temperature, by roughly 15 kJ/mol in 100 K, and these rates give no reliable activation energy."}, "known_errors": "These calculations missed their check against measurements, in every method. On 31 measured rates of molecules in water, ωB97M-V's barriers are 13 kJ/mol (17%) off on average, which is over a hundredfold in rate. It orders 49 of 53 clearly different pairs of molecules' rates rightly, but its differences are about as far off as the measured ones are large. Against 19 etch rates of Si, Ge and their compounds, each taken as one site's barrier, it's 27 kJ/mol (30%) off, and orders only 16 of 21 clear pairs rightly, so it doesn't predict selectivities. Its 22 activation energies are 30 kJ/mol (51%) too low on average. No molecule tested an oxidation, fluoride's attack on Si, or any bond of Si or Ge but Si–O, and nothing tested HfO₂, ZrO₂, a low-k film or any III–V compound but AlN. In our own tests, three new searches in place of the one, with an earlier and less thorough way of following them up, moved 102 barriers by 4 kJ/mol (6%) on average, 13 of them by over 10, and by at most 26. Converging and vibrating the structures again in a triple-zeta basis on every atom moved 21 smaller cases' barriers by 1.2 kJ/mol (1.4%) on average, and by at most 4. The forces leave out the grid's response. Adding it, on a finer grid, moved 34 structures' free energies by 0.3 kJ/mol on average (0.4% of a typical barrier), and by at most 3.", "separate_reactants": {"about": "The zero of every level is the cluster alone at 1 mol/L, and the etchant together with its waters at 1 mol/L, each in the continuum. The etchant's waters are arranged as in a further search, for forms with fewer hydrogen bonds, whose softer vibrations lower the free energy. ", "cluster": {"centre": "Si2", "centre's_charge": 1.86, "centre's_neighbours": [{"atoms": "Si2–C1", "group": "CH₃, which leaves", "length_ang": 1.842, "bond_order": 0.79, "charge": -0.95}, {"atoms": "Si2–O3", "group": "OH", "length_ang": 1.65, "bond_order": 0.74, "charge": -0.92, "hydrogen_bonds_accepted": 0, "angle_from_the_leaving_atom": 114}, {"atoms": "Si2–O4", "group": "OH", "length_ang": 1.65, "bond_order": 0.74, "charge": -0.92, "hydrogen_bonds_accepted": 0, "angle_from_the_leaving_atom": 114}, {"atoms": "Si2–O5", "group": "OH", "length_ang": 1.651, "bond_order": 0.75, "charge": -0.92, "hydrogen_bonds_accepted": 0, "angle_from_the_leaving_atom": 106}], "highest_filled_eV": -11.13, "lowest_empty_eV": 0.699}, "etchant_with_its_waters": {"molecules": "HF₂⁻ + 3 H₂O", "highest_filled_eV": -11.33, "imaginary_modes_counted_as_real_per_cm": ["52i"]}}, "mechanism": "associative: the centre takes a new group, and the bond breaks afterwards", "lowest_path_found": [{"point": "the reactants' complex", "molecules": "SiCH₆O₃ + HF₂⁻ + 3 H₂O", "free_energy_at_25_C_kJ_per_mol": {"ωB97M-V": 20.5, "PBE0-D3(BJ)": 15.0, "r²SCAN-D4": 9.6, "LC-ωPBE-D3(BJ)": 25.7, "CCSD(T)": 25.3, "ωB97M-V in C-PCM": 12.7}, "energy_without_thermal_terms_by_ωB97M-V_kJ_per_mol": -58.4, "centre": "Si2", "centre's_charge": 1.83, "centre's_neighbours": [{"atoms": "Si2–C5", "group": "CH₃, which leaves", "length_ang": 1.844, "bond_order": 0.8, "charge": -0.94}, {"atoms": "Si2–O1", "group": "OH", "length_ang": 1.648, "bond_order": 0.75, "charge": -0.95, "hydrogen_bonds_accepted": 0, "angle_from_the_leaving_atom": 113}, {"atoms": "Si2–O3", "group": "OH", "length_ang": 1.645, "bond_order": 0.77, "charge": -0.94, "hydrogen_bonds_accepted": 0, "angle_from_the_leaving_atom": 109}, {"atoms": "Si2–O4", "group": "OH", "length_ang": 1.66, "bond_order": 0.72, "charge": -0.91, "hydrogen_bonds_accepted": 1, "angle_from_the_leaving_atom": 108}]}, {"point": "saddle 1", "what": "Between the two ends of its descents, Si2–F6 forms.", "unstable_mode_per_cm": "175i", "that_mode_mostly_changes": ["Si2–F6"], "free_energy_at_25_C_kJ_per_mol": {"ωB97M-V": 78.9, "PBE0-D3(BJ)": 79.9, "LC-ωPBE-D3(BJ)": 86.0, "CCSD(T)": 85.0, "ωB97M-V in C-PCM": 69.9}, "energy_without_thermal_terms_by_ωB97M-V_kJ_per_mol": 2.0, "centre": "Si2", "centre's_charge": 1.81, "centre's_neighbours": [{"atoms": "Si2–C5", "group": "CH₃, which leaves", "length_ang": 1.857, "bond_order": 0.79, "charge": -0.93}, {"atoms": "Si2–O1", "group": "OH", "length_ang": 1.666, "bond_order": 0.73, "charge": -0.93, "hydrogen_bonds_accepted": 0, "angle_from_the_leaving_atom": 120}, {"atoms": "Si2–O3", "group": "OH", "length_ang": 1.667, "bond_order": 0.72, "charge": -0.89, "hydrogen_bonds_accepted": 1, "angle_from_the_leaving_atom": 117}, {"atoms": "Si2–O4", "group": "OH", "length_ang": 1.708, "bond_order": 0.62, "charge": -0.86, "hydrogen_bonds_accepted": 1, "angle_from_the_leaving_atom": 101}, {"atoms": "Si2–F6", "group": "F", "length_ang": 2.267, "bond_order": 0.19, "charge": -0.72, "hydrogen_bonds_accepted": 1, "angle_from_the_leaving_atom": 83}]}, {"point": "intermediate 1", "what": "an adduct", "molecules": "SiCH₆O₃F⁻ + HF + 3 H₂O", "free_energy_at_25_C_kJ_per_mol": {"ωB97M-V": 50.3, "PBE0-D3(BJ)": 53.1, "r²SCAN-D4": 41.3, "LC-ωPBE-D3(BJ)": 58.6, "CCSD(T)": 55.6, "ωB97M-V in C-PCM": 47.8}, "energy_without_thermal_terms_by_ωB97M-V_kJ_per_mol": -33.2, "centre": "Si2", "centre's_charge": 1.81, "centre's_neighbours": [{"atoms": "Si2–C5", "group": "CH₃, which leaves", "length_ang": 1.87, "bond_order": 0.78, "charge": -0.92}, {"atoms": "Si2–O1", "group": "OH", "length_ang": 1.692, "bond_order": 0.68, "charge": -0.88, "hydrogen_bonds_accepted": 1, "angle_from_the_leaving_atom": 119}, {"atoms": "Si2–O3", "group": "OH", "length_ang": 1.825, "bond_order": 0.47, "charge": -0.81, "hydrogen_bonds_accepted": 1, "angle_from_the_leaving_atom": 94}, {"atoms": "Si2–O4", "group": "OH", "length_ang": 1.691, "bond_order": 0.69, "charge": -0.89, "hydrogen_bonds_accepted": 1, "angle_from_the_leaving_atom": 122}, {"atoms": "Si2–F6", "group": "F", "length_ang": 1.785, "bond_order": 0.44, "charge": -0.64, "hydrogen_bonds_accepted": 1, "angle_from_the_leaving_atom": 92}]}, {"point": "saddle 2", "what": "Between the two ends of its descents, Si2–C5 breaks and H17 moves from F7 to C5.", "unstable_mode_per_cm": "1147i", "that_mode_mostly_changes": ["F7–H17", "C5–H17"], "free_energy_at_25_C_kJ_per_mol": {"ωB97M-V": 158.6, "PBE0-D3(BJ)": 163.0, "r²SCAN-D4": 145.6, "LC-ωPBE-D3(BJ)": 168.3, "CCSD(T)": 168.1, "ωB97M-V in C-PCM": 162.3}, "energy_without_thermal_terms_by_ωB97M-V_kJ_per_mol": 94.0, "centre": "Si2", "centre's_charge": 1.88, "centre's_neighbours": [{"atoms": "Si2–C5", "group": "CH₄, which leaves", "length_ang": 2.134, "bond_order": 0.4, "charge": -0.93}, {"atoms": "Si2–O1", "group": "OH", "length_ang": 1.672, "bond_order": 0.71, "charge": -0.92, "hydrogen_bonds_accepted": 0, "angle_from_the_leaving_atom": 90}, {"atoms": "Si2–O3", "group": "OH", "length_ang": 1.679, "bond_order": 0.68, "charge": -0.88, "hydrogen_bonds_accepted": 1, "angle_from_the_leaving_atom": 90}, {"atoms": "Si2–O4", "group": "OH", "length_ang": 1.674, "bond_order": 0.7, "charge": -0.92, "hydrogen_bonds_accepted": 0, "angle_from_the_leaving_atom": 85}, {"atoms": "Si2–F6", "group": "F", "length_ang": 1.732, "bond_order": 0.5, "charge": -0.65, "hydrogen_bonds_accepted": 0, "angle_from_the_leaving_atom": 177}], "other_changing_bonds": [{"atoms": "C5–H17", "length_ang": 1.383, "bond_order": 0.4}, {"atoms": "F7–H17", "length_ang": 1.203, "bond_order": 0.36}]}, {"point": "the products' complex", "molecules": "SiH₃O₃F + CH₄ + F⁻ + 3 H₂O", "free_energy_at_25_C_kJ_per_mol": {"ωB97M-V": -84.0, "PBE0-D3(BJ)": -82.0, "r²SCAN-D4": -98.3, "LC-ωPBE-D3(BJ)": -74.7, "CCSD(T)": -84.3, "ωB97M-V in C-PCM": -92.4}, "energy_without_thermal_terms_by_ωB97M-V_kJ_per_mol": -152.5, "centre": "Si2", "centre's_charge": 1.98, "centre's_neighbours": [{"atoms": "Si2–C5", "group": "CH₄, which leaves", "length_ang": 3.978, "bond_order": 0, "charge": -0.67}, {"atoms": "Si2–O1", "group": "OH", "length_ang": 1.625, "bond_order": 0.78, "charge": -0.95, "hydrogen_bonds_accepted": 0}, {"atoms": "Si2–O3", "group": "OH", "length_ang": 1.617, "bond_order": 0.8, "charge": -0.96, "hydrogen_bonds_accepted": 0}, {"atoms": "Si2–O4", "group": "OH", "length_ang": 1.624, "bond_order": 0.78, "charge": -0.95, "hydrogen_bonds_accepted": 0}, {"atoms": "Si2–F6", "group": "F", "length_ang": 1.617, "bond_order": 0.6, "charge": -0.6, "hydrogen_bonds_accepted": 0}]}], "barrier": {"at_25_C_kJ_per_mol": {"ωB97M-V": 158.6, "PBE0-D3(BJ)": 163.0, "r²SCAN-D4": 145.6, "LC-ωPBE-D3(BJ)": 168.3, "CCSD(T)": 168.1, "ωB97M-V in C-PCM": 162.3}, "range_over_the_methods_kJ_per_mol": 22.7, "that_range_as_percent_of_ωB97M-V's_barrier": 14, "by_ωB97M-V_it_runs": "from the separate reactants to saddle 2", "its_parts_by_ωB97M-V_kJ_per_mol": {"energy_in_a_vacuum": 57.9, "the_continuum": 36.1, "zero_point_energy": 5.2, "thermal_enthalpy": -4.3, "minus_T_times_entropy": 63.8}, "the_same_rise_by_the_structures'_B3LYP-D4_kJ_per_mol": 187.0}, "rates": [{"celsius": 25, "barrier_by_ωB97M-V_kJ_per_mol": 158.6, "log10_of_the_rate_per_second_with_1_mol_per_L_of_etchant": {"ωB97M-V": -15.0, "PBE0-D3(BJ)": -15.8, "r²SCAN-D4": -12.7, "LC-ωPBE-D3(BJ)": -16.7, "CCSD(T)": -16.7, "ωB97M-V in C-PCM": -15.6}, "log10_of_the_dilute_rate_constant_from_the_separate_reactants_by_ωB97M-V_L_per_mol_s": -15.0}, {"celsius": 80, "barrier_by_ωB97M-V_kJ_per_mol": 170.0, "log10_of_the_rate_per_second_with_1_mol_per_L_of_etchant": {"ωB97M-V": -12.3, "PBE0-D3(BJ)": -12.9, "r²SCAN-D4": -10.3, "LC-ωPBE-D3(BJ)": -13.7, "CCSD(T)": -13.7, "ωB97M-V in C-PCM": -12.8}}], "another_path": {"mechanism": "associative: the centre takes a new group, and the bond breaks afterwards", "points": ["the reactants' complex", {"point": "saddle 3", "what": "Between the two ends of its descents, Si2–F6 forms and H17 moves from F7 to O4.", "unstable_mode_per_cm": "175i", "that_mode_mostly_changes": ["Si2–F6"], "free_energy_at_25_C_kJ_per_mol": {"ωB97M-V": 70.6, "PBE0-D3(BJ)": 73.8, "r²SCAN-D4": 66.7, "LC-ωPBE-D3(BJ)": 76.5, "CCSD(T)": 76.4, "ωB97M-V in C-PCM": 68.9}, "energy_without_thermal_terms_by_ωB97M-V_kJ_per_mol": 8.8, "centre": "Si2", "centre's_charge": 1.82, "centre's_neighbours": [{"atoms": "Si2–C5", "group": "CH₃, which leaves", "length_ang": 1.851, "bond_order": 0.79, "charge": -0.94}, {"atoms": "Si2–O1", "group": "OH", "length_ang": 1.659, "bond_order": 0.75, "charge": -0.92, "hydrogen_bonds_accepted": 0, "angle_from_the_leaving_atom": 120}, {"atoms": "Si2–O3", "group": "OH", "length_ang": 1.669, "bond_order": 0.7, "charge": -0.89, "hydrogen_bonds_accepted": 1, "angle_from_the_leaving_atom": 117}, {"atoms": "Si2–O4", "group": "OH", "length_ang": 1.704, "bond_order": 0.62, "charge": -0.85, "hydrogen_bonds_accepted": 1, "angle_from_the_leaving_atom": 101}, {"atoms": "Si2–F6", "group": "F", "length_ang": 2.322, "bond_order": 0.18, "charge": -0.73, "hydrogen_bonds_accepted": 1, "angle_from_the_leaving_atom": 86}], "other_changing_bonds": [{"atoms": "O4–H17", "length_ang": 1.386, "bond_order": 0.27}, {"atoms": "F7–H17", "length_ang": 1.023, "bond_order": 0.54}], "other_imaginary_modes_counted_as_real_per_cm": ["7i"]}, {"point": "intermediate 2", "what": "an adduct", "molecules": "SiCH₇O₃F + F⁻ + 3 H₂O", "free_energy_at_25_C_kJ_per_mol": {"ωB97M-V": 45.5, "PBE0-D3(BJ)": 49.3, "r²SCAN-D4": 38.4, "LC-ωPBE-D3(BJ)": 54.4, "CCSD(T)": 49.8, "ωB97M-V in C-PCM": 41.5}, "energy_without_thermal_terms_by_ωB97M-V_kJ_per_mol": -39.1, "centre": "Si2", "centre's_charge": 1.83, "centre's_neighbours": [{"atoms": "Si2–C5", "group": "CH₃, which leaves", "length_ang": 1.868, "bond_order": 0.77, "charge": -0.94}, {"atoms": "Si2–O1", "group": "OH", "length_ang": 1.66, "bond_order": 0.74, "charge": -0.94, "hydrogen_bonds_accepted": 0, "angle_from_the_leaving_atom": 119}, {"atoms": "Si2–O3", "group": "OH", "length_ang": 1.683, "bond_order": 0.7, "charge": -0.93, "hydrogen_bonds_accepted": 0, "angle_from_the_leaving_atom": 121}, {"atoms": "Si2–O4", "group": "OH₂", "length_ang": 1.988, "bond_order": 0.34, "charge": -0.74, "hydrogen_bonds_accepted": 0, "angle_from_the_leaving_atom": 88}, {"atoms": "Si2–F6", "group": "F", "length_ang": 1.717, "bond_order": 0.49, "charge": -0.66, "hydrogen_bonds_accepted": 0, "angle_from_the_leaving_atom": 96}]}, {"point": "saddle 4", "what": "Between the two ends of its descents, Si2–C5 breaks and H17 moves from O3 to C5.", "unstable_mode_per_cm": "1172i", "that_mode_mostly_changes": ["C5–H17"], "free_energy_at_25_C_kJ_per_mol": {"ωB97M-V": 164.8, "PBE0-D3(BJ)": 169.6, "r²SCAN-D4": 149.9, "LC-ωPBE-D3(BJ)": 176.2, "CCSD(T)": 176.6, "ωB97M-V in C-PCM": 165.1}, "energy_without_thermal_terms_by_ωB97M-V_kJ_per_mol": 95.0, "centre": "Si2", "centre's_charge": 1.88, "centre's_neighbours": [{"atoms": "Si2–C5", "group": "CH₄, which leaves", "length_ang": 2.161, "bond_order": 0.38, "charge": -0.93}, {"atoms": "Si2–O1", "group": "OH", "length_ang": 1.683, "bond_order": 0.68, "charge": -0.89, "hydrogen_bonds_accepted": 1, "angle_from_the_leaving_atom": 89}, {"atoms": "Si2–O3", "group": "OH", "length_ang": 1.66, "bond_order": 0.73, "charge": -0.94, "hydrogen_bonds_accepted": 0, "angle_from_the_leaving_atom": 91}, {"atoms": "Si2–O4", "group": "OH", "length_ang": 1.674, "bond_order": 0.7, "charge": -0.92, "hydrogen_bonds_accepted": 0, "angle_from_the_leaving_atom": 84}, {"atoms": "Si2–F6", "group": "F", "length_ang": 1.732, "bond_order": 0.49, "charge": -0.65, "hydrogen_bonds_accepted": 0, "angle_from_the_leaving_atom": 176}], "other_changing_bonds": [{"atoms": "C5–H17", "length_ang": 1.389, "bond_order": 0.4}]}, "the products' complex"], "barrier_at_25_C_kJ_per_mol": {"ωB97M-V": 164.8, "PBE0-D3(BJ)": 169.6, "r²SCAN-D4": 149.9, "LC-ωPBE-D3(BJ)": 176.2, "CCSD(T)": 176.6, "ωB97M-V in C-PCM": 165.1}}, "net_reaction": {"about": "That bond's reaction with the neutral reagent, between separate molecules in the continuum with no explicit water, each at 1 mol/L but for water, which is pure. Against eight measured equilibria, ωB97M-V's net reactions are 28 kJ/mol (109%) too favourable for the four in which HF replaces a borate's OH, and 6 (47%) off on average for the rest. Against the NBS tables (Wagman et al., J. Phys. Chem. Ref. Data 11, Suppl. 2, 1982), ωB97M-V in SMD hydrates a lone HF 14 kJ/mol (43%) too weakly, and a water 4 kJ/mol (16%) too strongly, which by itself makes the side with HF too high.", "smiles": "C[Si](O)(O)O + F >> C + O[Si](O)(O)F", "free_energy_at_25_C_kJ_per_mol": {"ωB97M-V": -133.4, "PBE0-D3(BJ)": -126.5, "r²SCAN-D4": -139.9, "LC-ωPBE-D3(BJ)": -127.5, "CCSD(T)": -135.2, "ωB97M-V in C-PCM": -139.3}, "energy_without_thermal_terms_by_ωB97M-V_kJ_per_mol": -130.0}, "other_saddles_or_held_points": {"about": "These are the structures' own B3LYP-D4 energies, with no thermal terms, above the reactants' complex. None is on the paths above.", "list": [{"between": ["the reactants' complex", "an adduct"], "is_a_saddle": true, "energy_kJ_per_mol": 84.5, "changing_bonds_ang": ["Si–O 2.09"]}, {"between": ["the reactants' complex", "the products' complex"], "is_a_saddle": true, "energy_kJ_per_mol": 185.6, "changing_bonds_ang": ["Si–C 2.09", "C–H 1.33", "F–H 2.45"]}]}, "starts_in_the_search": 7607, "series": ["Si–CH₃, with OH or F on the centre, in which what changes is the number of F groups on the centre", "Si–CH₃, with OH or OSiH₃ on the centre, in which what changes is the number of OSiH₃ groups on the centre", "Si–CH₃, with OH or CH₃ on the centre, in which what changes is the number of CH₃ groups on the centre", "Si(OH)₃ bound to an organic group, in which what changes is the group that leaves", "Si(OH)₃ bound to a bridging C, in which what changes is the group that leaves", "Si(OH)₃–CH₃ with each etchant"], "structures_ang": {"the separate cluster": ["C -1.303 -0.130 0.599", "Si 0.368 -0.042 -0.171", "O 1.531 -0.867 0.659", "O 0.465 -0.794 -1.636", "O 0.737 1.563 -0.290", "H -1.301 0.343 1.595", "H -1.620 -1.178 0.714", "H -2.048 0.391 -0.025", "H 1.711 -0.606 1.575", "H -0.128 -0.497 -2.342", "H 1.587 1.818 -0.679"], "the reactants' complex": ["O -1.528 0.260 -0.588", "Si -0.623 1.190 0.427", "O -0.195 2.547 -0.399", "O 0.715 0.324 0.890", "C -1.530 1.687 1.953", "F 1.155 -2.342 -1.991", "F 2.134 -0.401 -1.202", "O -1.114 -2.424 -0.422", "O 0.048 -2.080 2.094", "O 1.430 1.834 -2.482", "H -1.430 -0.727 -0.527", "H 0.355 2.393 -1.209", "H 1.311 0.028 0.151", "H -2.446 2.243 1.697", "H -1.822 0.797 2.534", "H -0.906 2.329 2.595", "H 1.611 -1.460 -1.642", "H -0.335 -2.491 -1.014", "H -0.728 -2.453 0.485", "H 0.384 -1.214 1.762", "H 0.841 -2.608 2.274", "H 0.936 1.596 -3.281", "H 1.737 0.973 -2.105"], "saddle 1": ["O -1.508 0.570 1.073", "Si -0.596 0.435 -0.314", "O 0.341 -0.938 -0.436", "O 0.646 1.516 0.139", "C -1.176 1.218 -1.895", "F -2.313 -0.988 -0.721", "F 0.912 3.849 -0.448", "O -1.176 -3.170 -1.262", "O 2.012 0.956 2.423", "O 2.182 -1.598 1.470", "H -2.275 -0.022 0.996", "H -0.103 -1.771 -0.709", "H 1.113 1.342 0.998", "H -2.189 1.633 -1.771", "H -0.505 2.033 -2.207", "H -1.221 0.474 -2.704", "H 0.786 2.873 -0.213", "H -1.314 -3.800 -0.540", "H -1.781 -2.392 -1.059", "H 1.445 0.959 3.209", "H 2.143 -0.001 2.201", "H 1.549 -1.397 0.736", "H 3.028 -1.781 1.034"], "intermediate 1": ["O -1.396 0.216 -0.157", "Si -0.302 -0.589 0.852", "O 0.101 1.000 1.655", "O 1.331 -0.652 0.421", "C -0.940 -1.374 2.425", "F -0.568 -2.086 -0.082", "F 1.244 2.797 0.649", "O -0.346 2.390 -1.559", "O 0.097 -1.818 -2.790", "O 1.631 0.502 -2.216", "H -0.825 1.657 -1.107", "H -0.646 1.385 2.136", "H 1.573 -1.501 0.024", "H -0.112 -1.902 2.927", "H -1.333 -0.632 3.137", "H -1.726 -2.116 2.219", "H 0.721 1.947 1.115", "H 0.230 2.738 -0.846", "H 0.961 1.222 -2.159", "H -1.841 -0.372 -0.785", "H -0.181 -2.008 -1.872", "H 1.694 0.196 -1.288", "H 0.634 -1.000 -2.698"], "saddle 2": ["O 1.903 -1.154 -0.929", "Si 1.670 0.381 -0.308", "O 0.263 1.283 -0.474", "O 2.884 1.019 0.650", "C 0.924 -0.451 1.511", "F 2.326 1.102 -1.740", "F -0.856 -1.404 -0.071", "O -1.803 1.957 1.271", "O -1.234 -0.785 -2.673", "O -3.107 -0.553 1.115", "H 2.307 -1.144 -1.810", "H 0.281 1.882 -1.235", "H 3.526 1.531 0.136", "H 0.880 0.515 2.031", "H 0.128 -1.037 2.008", "H 1.846 -0.987 1.777", "H 0.045 -0.889 0.537", "H -2.341 1.137 1.264", "H -1.046 1.739 0.684", "H -1.069 -1.021 -1.732", "H -1.382 -1.633 -3.115", "H -3.821 -0.564 0.460", "H -2.324 -0.924 0.643"], "the products' complex": ["O 1.412 2.176 1.268", "Si 0.035 1.455 0.794", "O -0.231 0.007 1.463", "O -0.076 1.442 -0.825", "C -3.579 -0.096 0.197", "F -1.102 2.438 1.390", "F 0.267 -2.025 0.071", "O -0.771 -0.856 -1.990", "O 2.776 -1.554 -0.385", "O 3.590 0.924 0.362", "H 2.256 1.751 0.944", "H -0.040 -0.835 0.930", "H -0.401 0.621 -1.294", "H -4.635 -0.268 -0.059", "H -3.147 0.639 -0.496", "H -3.505 0.285 1.225", "H -3.021 -1.040 0.118", "H -0.413 -1.412 -1.240", "H -1.730 -0.992 -1.971", "H 1.818 -1.768 -0.198", "H 3.286 -2.248 0.059", "H 3.916 1.340 -0.451", "H 3.296 0.015 0.087"], "saddle 3": ["O -1.813 0.702 0.402", "Si -0.436 0.327 -0.443", "O 0.299 -1.121 -0.055", "O 0.630 1.381 0.367", "C -0.244 0.922 -2.185", "F -1.944 -1.222 -1.290", "F 2.922 1.728 -0.291", "O -3.046 -2.874 0.368", "O 0.573 1.346 3.067", "O 3.092 -1.143 -0.398", "H -2.544 0.136 0.104", "H -0.210 -1.860 -0.430", "H 0.598 1.367 1.360", "H -0.690 1.925 -2.285", "H 0.828 1.013 -2.425", "H -0.714 0.253 -2.916", "H 1.945 1.597 -0.018", "H -2.612 -2.703 1.217", "H -2.616 -2.233 -0.268", "H -0.343 1.331 3.388", "H 0.963 0.525 3.409", "H 3.242 -0.180 -0.400", "H 2.121 -1.217 -0.277"], "intermediate 2": ["O -0.877 -1.750 -0.862", "Si -1.590 -0.297 -1.233", "O -2.700 0.351 -0.147", "O -0.309 0.681 -0.070", "C -0.931 0.705 -2.665", "F -2.833 -1.077 -2.124", "F 2.204 0.474 -0.244", "O 2.399 0.933 2.317", "O -0.250 0.314 2.604", "O 1.636 -2.013 0.266", "H -0.013 -1.770 -0.391", "H -3.606 0.069 -0.337", "H -0.418 0.550 0.910", "H 0.162 0.825 -2.613", "H -1.187 0.246 -3.631", "H -1.371 1.716 -2.644", "H 0.688 0.617 -0.234", "H 3.013 0.279 2.685", "H 2.404 0.772 1.332", "H 0.715 0.541 2.636", "H -0.692 1.000 3.127", "H 1.945 -1.083 0.085", "H 1.610 -2.082 1.232"], "saddle 4": ["O 1.153 -1.007 -0.231", "Si 1.162 0.594 0.290", "O -0.087 1.673 0.117", "O 2.483 1.105 1.182", "C 0.389 -0.050 2.203", "F 1.891 1.079 -1.204", "F -1.646 -0.683 0.774", "O -0.425 -3.167 0.498", "O -1.924 -0.445 -1.871", "O -0.979 2.060 -2.502", "H 1.524 -1.107 -1.120", "H -0.257 1.975 -0.802", "H 3.160 1.515 0.623", "H 0.482 0.925 2.702", "H -0.418 -0.560 2.761", "H 1.268 -0.672 2.422", "H -0.626 -0.326 1.296", "H 0.270 -2.525 0.232", "H -1.160 -2.556 0.690", "H -1.800 -0.531 -0.894", "H -1.349 -1.124 -2.254", "H -1.375 1.165 -2.350", "H -1.736 2.662 -2.562"]}, "run_times": ["search by a learned potential (OrbMol-v2) plus a model of solvation, 3 runs (11 to 23 atoms): 84 to 1,369 s each on 16 vCPUs (AMD EPYC).", "convergence of saddles, with the descents to their ends, by B3LYP-D4 in C-PCM water, in PySCF, 9 runs (23 atoms): 80 to 810 s each on 8 vCPUs (AMD EPYC, Intel Xeon).", "relaxation of the lowest candidates by B3LYP-D4 in C-PCM water, in PySCF, 4 runs (23 atoms): 213 to 335 s each on 8 vCPUs (AMD EPYC, Intel Xeon).", "vibrations by B3LYP-D4 in C-PCM water, in PySCF, 8 runs (23 atoms): 362 to 647 s each on 16 vCPUs (AMD EPYC, Intel Xeon).", "relaxation of the lowest candidates by B3LYP-D4 in C-PCM water, in PySCF, 5 runs (2 to 12 atoms): 12 to 105 s each on 4 vCPUs (AMD EPYC).", "vibrations by B3LYP-D4 in C-PCM water, in PySCF, 5 runs (2 to 12 atoms): 7 to 189 s each on 4 vCPUs (AMD EPYC).", "search by a learned potential (OrbMol-v2) plus a model of solvation, 3 runs (2 to 8 atoms): 11 to 142 s each on 4 vCPUs (AMD EPYC).", "def2-TZVPD single points in PySCF, in four functionals in SMD water, and in ωB97M-V also in C-PCM and a vacuum, 13 runs (2 to 23 atoms): 11 to 713 s each on 4 vCPUs (AMD EPYC, Intel Xeon)."]}